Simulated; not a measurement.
{"material": "amorphous SiO₂/largely crystalline HfO₂ with an oxide layer of 75% Tc and 25% Zr", "family": "dipole layers between amorphous silica and largely crystalline hafnia", "design": {"dopant": "Tc", "codopant": "Zr", "share": 25}, "added_cations_1e14_per_cm2": {"Tc": 5.44, "Zr": 1.81}, "method": "Learned potentials made this structure. NEP89 quenched the two films, and PET-MAD relaxed them, and then, with every mass set to 25 u, melted the middle of the stack at 5000 K, held it at 3200 K for 4.5 ps, cooled it to 1400 K in 9 ps and then to 100 K, and relaxed it. r²SCAN at 500 eV (PAW, Γ point, dipole correction) then relaxed it for up to 12 steps, towards 0.12 eV/Å. Atoms tagged 0 stayed where the potentials put them, and those tagged 2 moved as one body. The undoped stacks' and crystalline oxides' values were calculated beforehand in the DFT code, with the same PAW files. A threshold shift is the vacuum step of a blank, which is the same stack with a layer of HfO₂, less this stack's. In trials with Tc alone, no chain of bonds joined the silica to the hafnia in 8 of 11 cells. The shift of such a cell is that of two separate faces with the oxide between them, and not of a bonded gate stack.", "check_against_measurements": "This method missed its check: for six elements, differences between mean shifts were 0.32 V off, where 0.25 was allowed and predicting no change gives 0.44. That supports a large change's direction, and not its size. The other quantities are unchecked. No measured shift was compared for Tc. No measured shift was compared for Zr.", "limits": "There is no silicon channel, gate metal or fixed charge, and the layer was put at the interface by hand. The potentials have no explicit long-range electrostatics. PET-MAD's energies favour large dipoles more than r²SCAN's do, so it probably exaggerates differences between layers. The slab's free faces can set its gap. The melt's height is fixed by an assumed volume for each oxide, which the added thickness mostly repeats.", "note": "This is one small glass. Its step scatters from glass to glass by 0.6 to 1.2 V, depending on the layer, so only the mean of many is a prediction. A state's shares are as the DFT code divides it among the atoms, and another division would give other shares.", "zero_of_the_shifts": "The blank only adds HfO₂ to HfO₂, which should shift nothing, yet its vacuum step lies 0.26 ± 0.05 V from that of the stack with no layer, for an unknown cause. So the zero of these shifts is unsure by about that much, and those from the blank were mostly more negative than the measured ones. This layer's mean shift is negative from the blank and positive from the stack with no layer, so the calculation doesn't show which way it moves a threshold.", "r2SCAN": {"vacuum_step_hafnia_less_silica_eV": 0.3, "slab_gap_eV": 1.154, "highest_filled_state_shares": {"O": 0.95, "Si": 0.0, "Hf": 0.05, "Tc": 0.0, "Zr": 0.0}, "lowest_empty_state_shares": {"O": 0.5, "Si": 0.01, "Hf": 0.0, "Tc": 0.49, "Zr": 0.01}, "threshold_shift_V": -1.923, "largest_force_left_eV_per_angstrom": 0.263, "dopants": {"Tc": {"effective_coordination_number": 4.04, "oxygen_bond_angstrom": 1.738, "share_of_its_oxygens_on_Si": 0.08, "share_of_its_oxygens_on_Hf": 0.42}, "Zr": {"effective_coordination_number": 5.17, "oxygen_bond_angstrom": 2.082, "share_of_its_oxygens_on_Si": 0.36, "share_of_its_oxygens_on_Hf": 0.27}}, "Si_O_Si_bridges": 46, "oxygens_on_one_Si": 4, "O_O_bonds": 0}, "structure_from_the_learned_potentials": {"cell_angstrom": [10.5, 10.5, 31.0], "elements": "O Si O Si O O O Si Si Si Si O O O O O O O Si O O O O O O O O Si Si O O O Si Si Si Si O O O O O Si O Si Si O O Si O O O Si Si Si O O Si O O O O O O O O O O Si Si O O Si O O O O Hf O Hf O Hf O O O O O O O Hf O O O O Hf O Hf Hf Hf Hf Hf O O O O O O O O Hf Hf O O O O O O O O Hf Hf O O Hf O Hf O O Hf O Hf O Hf O O Hf O Hf O Hf Hf O Hf O O O O O O O O Tc O O O O Tc O O Tc O O O Zr O Zr O O O Tc O O O Tc Tc O O O", "tags": "111000110111011110001100110111010010110011110001111000000001000001000001122112111111121221121221221122221211112111222112122222222112112122121122111111111111111111111111111111111", "positions_angstrom": [[8.65, 4.145, 11.334], [3.107, 2.679, 11.728], [6.949, 2.631, 9.752], [8.991, 2.382, 6.128], [5.299, 9.043, 7.027], [9.316, 6.219, 5.042], [5.961, 3.116, 18.446], [9.406, 10.104, 10.647], [4.609, 7.704, 7.61], [2.042, 5.096, 10.924], [2.576, 1.448, 13.62], [2.244, 10.271, 10.326], [9.418, 9.768, 7.39], [0.07, 0.458, 11.389], [7.138, 5.283, 9.567], [2.636, 6.597, 10.712], [4.319, 5.226, 9.326], [3.86, 3.095, 7.916], [1.38, 1.75, 6.487], [6.755, 5.609, 5.035], [3.198, 4.288, 11.74], [4.582, 7.787, 9.224], [10.026, 8.776, 5.041], [5.055, 3.831, 5.776], [6.11, 3.997, 11.783], [8.57, 0.668, 9.79], [8.08, 2.36, 7.482], [4.189, 6.585, 10.214], [9.664, 5.408, 11.181], [9.277, 6.706, 12.05], [10.437, 7.407, 7.24], [1.113, 6.157, 18.375], [5.292, 5.45, 5.708], [2.692, 6.386, 6.059], [2.709, 0.921, 9.238], [8.342, 5.941, 8.668], [2.755, 2.727, 22.168], [9.688, 5.723, 9.57], [0.071, 2.704, 6.401], [8.96, 0.892, 5.424], [1.894, 4.351, 9.481], [1.375, 10.042, 11.67], [0.647, 5.026, 11.678], [9.847, 8.142, 12.576], [9.948, 10.167, 5.892], [8.339, 5.241, 7.227], [8.464, 3.611, 5.209], [7.589, 1.485, 8.79], [6.148, 7.694, 14.028], [0.87, 8.522, 11.946], [4.002, 1.864, 12.844], [4.161, 2.634, 6.394], [5.199, 0.071, 7.542], [8.218, 5.172, 5.608], [0.951, 0.298, 5.889], [2.693, 2.35, 5.722], [10.4, 7.28, 5.609], [2.547, 5.174, 7.152], [3.906, 0.121, 8.521], [10.102, 8.985, 9.645], [8.208, 7.57, 8.509], [5.4, 6.366, 7.075], [3.919, 6.022, 5.025], [6.625, 0.3, 8.25], [1.715, 1.569, 8.051], [3.226, 2.105, 10.232], [4.995, 1.237, 6.416], [9.597, 8.398, 8.24], [3.162, 4.442, 8.48], [3.12, 7.67, 6.953], [1.366, 6.71, 5.208], [7.206, 3.994, 10.576], [2.712, 4.539, 20.031], [1.839, 9.678, 25.971], [1.84, 6.181, 25.975], [0.082, 6.153, 22.276], [4.017, 4.416, 21.824], [1.838, 2.678, 25.971], [3.996, 3.323, 18.459], [5.354, 6.164, 22.393], [4.146, 1.018, 21.781], [2.696, 0.766, 20.377], [5.46, 2.833, 22.346], [2.809, 6.1, 22.098], [2.86, 9.557, 16.29], [4.244, 4.431, 23.962], [0.195, 7.924, 20.401], [9.494, 4.436, 23.96], [2.99, 7.929, 25.547], [5.426, 9.576, 22.244], [0.201, 9.68, 22.29], [9.498, 7.928, 23.962], [5.414, 4.943, 20.302], [2.987, 0.929, 25.544], [6.765, 0.931, 24.158], [1.405, 6.177, 20.633], [0.404, 9.679, 24.442], [5.655, 6.18, 24.446], [4.053, 7.827, 21.873], [9.298, 7.939, 21.821], [9.491, 0.935, 23.959], [1.519, 4.431, 24.157], [9.53, 9.683, 25.91], [9.528, 2.683, 25.911], [8.068, 6.198, 21.871], [9.532, 6.18, 25.917], [2.685, 7.884, 20.298], [0.601, 10.448, 15.714], [1.58, 9.582, 20.727], [9.285, 4.315, 21.779], [6.769, 4.432, 24.156], [2.15, 2.385, 18.363], [0.194, 1.007, 20.322], [7.616, 4.974, 14.05], [4.24, 0.93, 23.961], [7.091, 6.18, 25.974], [4.281, 9.681, 25.919], [2.973, 9.62, 22.171], [6.417, 2.913, 20.382], [8.236, 0.931, 25.543], [5.537, 7.723, 20.41], [4.281, 6.178, 25.915], [8.24, 7.93, 25.545], [1.524, 7.93, 24.155], [2.987, 4.428, 25.545], [7.088, 2.682, 25.972], [6.771, 7.929, 24.157], [5.651, 2.682, 24.445], [7.09, 9.679, 25.972], [9.338, 0.919, 21.84], [7.81, 4.492, 20.319], [5.652, 9.679, 24.446], [9.897, 1.59, 17.647], [8.145, 9.725, 22.043], [0.402, 2.681, 24.442], [5.912, 0.9, 20.569], [8.238, 4.431, 25.545], [1.516, 0.93, 24.155], [1.592, 2.65, 20.506], [0.404, 6.181, 24.446], [8.143, 2.482, 21.574], [6.68, 9.522, 20.602], [4.246, 7.936, 23.964], [4.278, 2.68, 25.914], [5.994, 9.705, 18.44], [7.14, 1.206, 16.942], [0.766, 4.392, 16.293], [0.234, 4.345, 20.402], [5.596, 9.946, 15.679], [2.11, 10.376, 13.17], [1.746, 5.604, 16.889], [7.049, 6.249, 18.718], [1.721, 6.931, 15.78], [8.781, 9.21, 11.864], [5.047, 9.475, 12.293], [4.898, 7.951, 12.96], [1.702, 2.309, 12.52], [6.443, 2.548, 14.337], [6.824, 6.218, 20.352], [10.164, 8.24, 14.132], [4.901, 4.831, 14.269], [4.282, 1.352, 17.352], [2.059, 0.752, 16.891], [3.352, 4.96, 17.175], [1.484, 8.962, 14.914], [2.534, 1.752, 15.157], [0.937, 9.992, 18.511], [7.964, 7.935, 20.251], [6.27, 4.065, 13.646], [0.096, 2.64, 22.309], [4.275, 2.709, 20.295], [8.993, 9.537, 17.479], [9.74, 0.144, 18.485], [5.751, 0.301, 17.108], [5.086, 6.725, 11.573], [3.378, 7.892, 13.769], [8.436, 0.244, 19.739]]}, "structure_after_r2SCAN": {"cell_angstrom": [10.5, 10.5, 31.0], "elements": "O Si O Si O O O Si Si Si Si O O O O O O O Si O O O O O O O O Si Si O O O Si Si Si Si O O O O O Si O Si Si O O Si O O O Si Si Si O O Si O O O O O O O O O O Si Si O O Si O O O O Hf O Hf O Hf O O O O O O O Hf O O O O Hf O Hf Hf Hf Hf Hf O O O O O O O O Hf Hf O O O O O O O O Hf Hf O O Hf O Hf O O Hf O Hf O Hf O O Hf O Hf O Hf Hf O Hf O O O O O O O O Tc O O O O Tc O O Tc O O O Zr O Zr O O O Tc O O O Tc Tc O O O", "tags": "111000110111011110001100110111010010110011110001111000000001000001000001122112111111121221121221221122221211112111222112122222222112112122121122111111111111111111111111111111111", "positions_angstrom": [[8.662, 4.047, 11.248], [3.042, 2.609, 11.776], [6.883, 2.634, 9.712], [8.991, 2.382, 6.128], [5.299, 9.043, 7.027], [9.316, 6.219, 5.042], [5.244, 2.472, 17.757], [9.354, 10.117, 10.629], [4.609, 7.704, 7.61], [2.024, 5.07, 10.933], [2.581, 1.237, 13.589], [2.133, 10.159, 10.201], [9.418, 9.768, 7.39], [0.042, 0.404, 11.393], [7.138, 5.294, 9.571], [2.633, 6.57, 10.726], [4.318, 5.22, 9.334], [3.86, 3.095, 7.916], [1.38, 1.75, 6.487], [6.755, 5.609, 5.035], [3.124, 4.22, 11.77], [4.56, 7.781, 9.22], [10.026, 8.776, 5.041], [5.055, 3.831, 5.776], [6.103, 3.996, 11.764], [8.584, 0.714, 9.763], [8.08, 2.36, 7.482], [4.185, 6.58, 10.222], [9.637, 5.336, 11.079], [9.074, 6.678, 11.76], [10.437, 7.407, 7.24], [0.401, 5.414, 17.642], [5.292, 5.45, 5.708], [2.692, 6.386, 6.059], [2.673, 0.873, 9.231], [8.342, 5.941, 8.668], [2.039, 1.861, 21.451], [9.721, 5.623, 9.468], [0.071, 2.704, 6.401], [8.96, 0.892, 5.424], [1.895, 4.337, 9.481], [1.336, 9.958, 11.597], [0.609, 5.065, 11.665], [9.608, 8.042, 12.462], [9.948, 10.167, 5.892], [8.339, 5.241, 7.227], [8.464, 3.611, 5.209], [7.568, 1.5, 8.779], [6.224, 7.44, 13.986], [0.725, 8.477, 12.02], [3.984, 1.807, 12.852], [4.161, 2.634, 6.394], [5.199, 0.071, 7.542], [8.218, 5.172, 5.608], [0.951, 0.298, 5.889], [2.693, 2.35, 5.722], [10.4, 7.28, 5.609], [2.547, 5.174, 7.152], [3.906, 0.121, 8.521], [10.075, 8.98, 9.654], [8.208, 7.57, 8.509], [5.4, 6.366, 7.075], [3.919, 6.022, 5.025], [6.625, 0.3, 8.25], [1.715, 1.569, 8.051], [3.143, 2.028, 10.272], [4.995, 1.237, 6.416], [9.597, 8.398, 8.24], [3.162, 4.442, 8.48], [3.12, 7.67, 6.953], [1.366, 6.71, 5.208], [7.184, 3.979, 10.55], [1.979, 3.744, 19.385], [1.125, 8.816, 25.253], [1.126, 5.318, 25.258], [-0.652, 5.306, 21.554], [3.317, 3.597, 21.136], [1.124, 1.816, 25.254], [3.303, 2.765, 17.871], [4.655, 5.286, 21.655], [3.383, 0.172, 21.05], [1.966, -0.05, 19.585], [4.776, 1.981, 21.614], [2.08, 5.281, 21.409], [2.368, 8.839, 16.066], [3.53, 3.569, 23.244], [-0.562, 7.093, 19.672], [8.78, 3.574, 23.243], [2.276, 7.067, 24.829], [4.704, 8.734, 21.535], [-0.52, 8.828, 21.56], [8.784, 7.066, 23.244], [4.57, 4.238, 19.472], [2.273, 0.067, 24.826], [6.051, 0.069, 23.44], [0.679, 5.354, 19.929], [-0.31, 8.816, 23.724], [4.941, 5.318, 23.728], [3.324, 6.982, 21.161], [8.575, 7.086, 21.119], [8.777, 0.073, 23.241], [0.805, 3.569, 23.439], [8.817, 8.82, 25.192], [8.815, 1.821, 25.194], [7.337, 5.352, 21.154], [8.818, 5.318, 25.2], [1.946, 7.046, 19.59], [0.434, 10.122, 15.012], [0.846, 8.752, 19.986], [8.55, 3.451, 21.089], [6.055, 3.57, 23.438], [1.436, 1.797, 17.77], [-0.544, 0.174, 19.604], [7.611, 4.931, 14.038], [3.527, 0.068, 23.244], [6.378, 5.318, 25.257], [3.568, 8.819, 25.202], [2.25, 8.812, 21.413], [5.687, 1.973, 19.665], [7.522, 0.069, 24.826], [4.799, 6.879, 19.707], [3.568, 5.316, 25.197], [7.527, 7.067, 24.828], [0.81, 7.068, 23.438], [2.273, 3.566, 24.828], [6.374, 1.82, 25.255], [6.058, 7.067, 23.44], [4.937, 1.819, 23.728], [6.376, 8.817, 25.254], [8.617, 0.036, 21.142], [6.978, 3.621, 19.703], [4.938, 8.817, 23.729], [9.114, 0.872, 17.036], [7.41, 8.851, 21.329], [-0.312, 1.819, 23.725], [5.132, -0.004, 19.75], [7.525, 3.569, 24.827], [0.802, 0.068, 23.437], [0.819, 1.842, 19.839], [-0.31, 5.319, 23.728], [7.427, 1.585, 20.829], [5.937, 8.648, 19.908], [3.532, 7.074, 23.247], [3.564, 1.818, 25.196], [5.319, 8.626, 17.676], [6.349, 0.407, 16.647], [0.217, 3.851, 15.372], [-0.541, 3.523, 19.684], [4.809, 9.474, 14.95], [2.24, 10.208, 12.96], [1.142, 4.992, 16.16], [6.397, 5.34, 17.993], [1.337, 6.366, 15.13], [8.654, 9.219, 11.795], [5.23, 9.411, 12.277], [4.971, 7.923, 12.991], [1.667, 2.183, 12.574], [6.515, 2.457, 14.258], [6.114, 5.354, 19.626], [9.853, 7.847, 14.012], [4.89, 4.687, 14.284], [3.676, 0.455, 17.17], [1.537, 0.1, 16.574], [2.721, 4.339, 16.524], [1.308, 8.483, 14.434], [2.488, 1.366, 15.14], [0.203, 9.201, 17.789], [7.204, 7.041, 19.536], [6.282, 3.993, 13.638], [-0.634, 1.797, 21.584], [3.588, 1.924, 19.617], [8.3, 8.817, 16.644], [8.999, -0.642, 17.751], [5.004, -0.568, 16.584], [5.102, 6.736, 11.559], [3.351, 7.705, 13.55], [7.71, -0.67, 19.018]]}, "run_times": ["melt and quench of 2 cells with the learned potential PET-MAD, 64 runs (177 atoms): 2,389 to 5,946 s each on 4 vCPUs (AMD EPYC, Intel Xeon).", "r²SCAN relaxation, 128 runs (177 atoms): 175 to 1,146 s each on 16 vCPUs (AMD EPYC, Intel Xeon).", "HSE06 single point, 2 runs (177 atoms): 829 to 1,433 s each on 16 vCPUs (AMD EPYC, Intel Xeon)."]}